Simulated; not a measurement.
{"formula": "AgAsS3", "space_group": "Pnma", "property": "effective masses", "method": {"name": "r²SCAN+rVV10 without spin–orbit coupling or phonons, as the bare bands' conductivity masses, averaged over each edge's carriers at 300 K", "program": "The DFT code and BoltzTraP2 26.3.1", "known_error": "In our tests against HSE06 with spin–orbit coupling, r²SCAN's mean masses were 8% off for the electrons of 12 semiconductors and 13% off for the holes of nine, which were mostly too light."}, "notes": ["The layers lie in the bc plane.", "A carrier's mass is the harmonic mean over directions.", "The distance to the next band is the least at one k-point, among the states within 0.1 eV of the edge.", "Coordinates of k are in the reciprocal axes of the conventional cell.", "The remaining notes are on the crystal's structure and ground state.", "r²SCAN+rVV10 puts Cu's and Ag's filled d levels too high, so such a compound's gap is typically 0.6 to 1.1 eV too narrow, and can close."], "caution": "Some of these results are doubtful; see the notes after them.", "structure": {"cell": {"a": 11.122, "b": 6.992, "c": 6.248}, "sites": [["Ag", "4a", 0, 0, 0], ["As", "4c", 0.1878, 0.25, 0.4345], ["S", "4c", 0.1427, 0.25, 0.0878], ["S", "8d", 0.0874, 0.5112, 0.5598]], "relaxed_in": "r²SCAN+rVV10", "starting_structure": "a calculated one from the Alexandria database"}, "values": {"electron_mass_mₑ": 1.3, "electron_masses_by_direction_mₑ": {"along a": 0.91, "along b": 1.2, "along c": 2.2}, "electron_mass_within_layers_mₑ": 1.6, "electron_density_of_states_mass_mₑ": 4.0, "effective_density_of_conduction_states_at_300_K_per_cm3": 2e+20, "conduction_bottom_at": "near k = (0, 0.11, 0.2)", "distance_to_the_next_conduction_band_eV": 0.0, "hole_mass_mₑ": 1.0, "hole_masses_by_direction_mₑ": {"along b": 0.47, "along a": 2.2, "along c": 3.0}, "hole_mass_within_layers_mₑ": 0.8, "hole_density_of_states_mass_mₑ": 2.1, "effective_density_of_valence_states_at_300_K_per_cm3": 7.4e+19, "valence_top_at": "near k = (0, 0, 0.28)", "distance_to_the_next_valence_band_eV": 0.03}, "ground_state": {"method": "r²SCAN+rVV10", "program": "dft", "energy_above_hull_meV_per_atom": 133, "magnetic_order": "none"}, "notes_on_the_results": {"notes": ["HSE06 puts the conduction bottom at Γ, so the electrons' masses may differ from these.", "The remaining notes are on the crystal's structure and ground state.", "Another structure of this formula, one built by analogy in space group C2/m, lies 30 meV per atom below the crystal."]}, "run_times": {"this_property": ["r²SCAN+rVV10 single point with band energies, 6 runs (20 atoms, 24 k-points): from 7 s (bands at 30 k-points) to 44 s (bands at 320 k-points) on 16 vCPUs (AMD EPYC), summing to 2.6 min.", "r²SCAN+rVV10 single point with band energies (20 atoms, 24 k-points, bands at 1 k-point): 12 s on 4 vCPUs (AMD EPYC).", "BoltzTraP2, band interpolation and Boltzmann transport (20 atoms, 10 bands, 685 irreducible k-points): 11 s on 4 vCPUs (AMD EPYC).", "Together these used 43 vCPU-minutes."]}}